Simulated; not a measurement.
{"formula": "DyNiB4", "space_group": "I4/mmm", "property": "electric field gradients and quadrupole couplings", "method": {"name": "r²SCAN", "program": "our DFT code", "known_error": "In our tests on 74 crystals, 83 quadrupole couplings of various elements lay typically 10% from the measured ones, and within 25% four times in five, though small ones can be far off."}, "notes": ["The gradients are for atoms at rest. Vzz is the tensor's principal value of largest size. A coupling is the size of eQVzz/h, for the isotope's tabulated quadrupole moment Q (Stone, IAEA, INDC(NDS)-0833, 2021). A site's number counts its element's sites in the structure's order.", "The gradient at Ni is less sure than the known error says. In our repeats of gradients over 0.3 × 10²¹ V/m² that passed our other checks, our DFT code's and VASP's sizes differed by over a quarter at 17 of 48 sites of Ni and 12 of 44 of Ir, against 4% of all others.", "In our tests on five metals of lanthanides with 4f in the core, each relaxed in both codes, our DFT code's and VASP's gradients at atoms other than the lanthanide and Pt differed by up to a quarter, and small ones and their asymmetries by more.", "Any hyperfine field from the 4f moments of Dy is left out.", "The remaining notes are on the crystal's structure and ground state.", "Dy is calculated as trivalent, with its 4f electrons held in the core, so their moment and levels are left out. Its PAW file is pslibrary's, regenerated with an added f projector that was set by agreement with VASP."], "caution": "Some of these results are doubtful; see the notes after them.", "structure": {"cell": {"a": 7.5, "c": 8.493}, "sites": [["Dy", "4d", 0, 0.5, 0.25], ["Dy", "4e", 0, 0, 0.296], ["Ni", "8i", 0.2275, 0, 0], ["B", "16l", 0.2237, 0.3882, 0], ["B", "16m", 0.2329, 0.2329, 0.1525]], "relaxed_in": "r²SCAN", "starting_structure": "a calculated one from the Materials Project"}, "values": {"sites": {"Dy1": {"Vzz_1e21_V_per_m2": null}, "Dy2": {"Vzz_1e21_V_per_m2": null}, "Ni": {"Vzz_1e21_V_per_m2": -3.46, "asymmetry": 0.78, "isotope": "61Ni", "quadrupole_coupling_size_MHz": 13.5, "highest_NQR_line_MHz": 7.43}, "B1": {"Vzz_1e21_V_per_m2": -0.83, "asymmetry": 0.56, "Vzz_axis": "at right angles to c (towards a neighbouring B)", "isotope": "11B", "quadrupole_coupling_size_MHz": 0.817, "highest_NQR_line_MHz": 0.429}, "B2": {"Vzz_1e21_V_per_m2": -1.01, "asymmetry": 0.43, "Vzz_axis": "at 21° to its shortest bond (to B)", "isotope": "11B", "quadrupole_coupling_size_MHz": 0.988, "highest_NQR_line_MHz": 0.509}}}, "ground_state": {"method": "r²SCAN", "program": "our DFT code", "energy_above_hull_meV_per_atom": 0, "magnetic_order_without_4f_moments": "none"}, "notes_on_the_results": {"notes": ["In 10²¹ V/m², Vzz comes out as −0.05 (asymmetry 0.00) at Dy1 and −7.53 (asymmetry 0.00) at Dy2. That isn't given as a value, since the 4f electrons are frozen as a round shell, which leaves out their own gradient.", "By Löwdin's projections, B1's p orbital along the axis of Vzz holds 0.91 electrons, and the two across it 0.84 each on average; B2's p orbital along the axis of Vzz holds 0.89 electrons, and the two across it 0.87 each on average. These counts move charge from anions to cations, so they compare only between sites with like neighbours, and to about 0.03 electron. In our tests an imbalance of under 0.2 electron followed the gradient poorly.", "At Ni, a coarser mesh of k-points may change the gradient by up to a quarter, or by 0.04 × 10²¹ V/m² where it is small."]}, "run_times": {"this_property": ["Our DFT code, r²SCAN single point with electric field gradients, 2 runs (24 atoms): 9 s (384 k-points) and 15 s (864 k-points) on 16 vCPUs (AMD EPYC).", "Our DFT code, r²SCAN single point (24 atoms, 384 k-points): 14 s on 16 vCPUs (AMD EPYC).", "Together these used 10 vCPU-minutes."]}}